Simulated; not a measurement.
{"formula": "Nb4AuInC2", "space_group": "P-6m2", "property": "electric field gradients and quadrupole couplings", "method": {"name": "r²SCAN", "program": "dft", "known_error": "These runs use's own PAW data, which differ from the ground state's."}, "notes": ["The gradients are for atoms at rest. Vzz is the tensor's principal value of largest size. A coupling is the size of eQVzz/h, for the isotope's tabulated quadrupole moment Q (Stone, IAEA, INDC(NDS)-0833, 2021). A site's number counts its element's sites in the structure's order.", "Spin–orbit coupling is left out, which can move the gradients at and beside Au and In. In our tests it moved some heavy elements' by next to nothing, and Bi's in Bi₂Se₃ by over half.", "At Nb1, Nb2, In and C, a coarser mesh of k-points may change the gradient by up to a quarter, or by 0.04 × 10²¹ V/m² where it is small."], "caution": "Some of these results are doubtful; see the notes after them.", "values": {"sites": {"Nb1": {"Vzz_1e21_V_per_m2": 3.58, "asymmetry": 0.0, "isotope": "93Nb", "quadrupole_coupling_size_MHz": 27.7, "highest_NQR_line_MHz": 4.62}, "Nb2": {"Vzz_1e21_V_per_m2": 2.95, "asymmetry": 0.0, "isotope": "93Nb", "quadrupole_coupling_size_MHz": 22.8, "highest_NQR_line_MHz": 3.81}, "Au": {"Vzz_1e21_V_per_m2": -35.4, "asymmetry": 0.0, "Vzz_axis": "along c", "isotope": "197Au", "quadrupole_coupling_size_MHz": 469, "highest_NQR_line_MHz": 234}, "In": {"Vzz_1e21_V_per_m2": -22.6, "asymmetry": 0.0, "isotope": "115In", "quadrupole_coupling_size_MHz": 422, "highest_NQR_line_MHz": 70.3}, "C": {"Vzz_1e21_V_per_m2": 0.01}}}, "structure": {"cell": {"a": 3.177, "c": 14.081}, "sites": [["Nb", "2g", 0, 0, 0.3278], ["Nb", "2h", "1/3", "2/3", 0.1589], ["Au", "1a", 0, 0, 0], ["In", "1d", "1/3", "2/3", 0.5], ["C", "2i", "2/3", "1/3", 0.2423]], "relaxed_in": "r²SCAN", "starting_structure": "a calculated one from the Open Quantum Materials Database"}, "ground_state": {"method": "r²SCAN", "program": "dft", "energy_above_hull_meV_per_atom": 4, "magnetic_order": "none"}, "notes_on_the_results": {"notes": ["By Löwdin's projections in the DFT code, Au's d orbitals hold 9.55 electrons, and dxy + dx²−y² − (dxz + dyz)/2 − dz² is +0.09, with z along the axis of Vzz. These counts move charge from anions to cations, so they compare only between sites with like neighbours, and to about 0.03 electron. A positive imbalance makes Vzz more positive, but uneven p orbitals, which aren't counted, often outweigh it.", "The gradient at Au is less sure than the known error says. Those of linear gold(I) were 11 to 38% too small, and those of square-planar gold(III) up to 1.9 mm/s off, most of all where the measured one is near zero.", "At C the asymmetry comes out as 0.00. Only Vzz is given as a value, and it shows only that the gradient is near zero, since in a metal so small a one may be mostly the k-mesh's noise."]}, "run_times": {"this_property": ["r²SCAN single point with electric field gradients (8 atoms, 4,056 k-points): 2.4 min on 4 vCPUs (Intel Xeon).", "r²SCAN single point with electric field gradients on a coarser k-mesh as a check (8 atoms, 2,000 k-points): 42 s on 4 vCPUs (Intel Xeon).", "r²SCAN single point (8 atoms, 1,024 k-points): 26 s on 4 vCPUs (AMD EPYC).", "Together these used 14 vCPU-minutes."]}}